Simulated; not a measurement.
{"formula": "B6O", "space_group": "R-3m", "property": "point defect", "of": {"defect": "F on O's site"}, "method": {"name": "r²SCAN supercell at one k-point, searched from several starting structures in PBEsol, corrected for its size, and set against HSE06's band edges", "program": "VASP 6.6.1, with our DFT code for the band edges and the permittivity, and pydefect 0.10.1 for the correction", "known_error": "Twenty donors' levels were 0.15 eV from measured ones on average, but the seven deeper than 0.1 eV were 0.4 off and the worst 1.4; formation energies were 0.5 eV off for Schottky and Frenkel pairs, nearly all in halides, and a like calculation of neutral oxygen vacancies was 0.8 eV off."}, "notes": ["Charges from +1 to −1 were calculated, in a supercell of 112 atoms whose images lie 10.3 Å apart. There, at one mean-value k-point, away from Γ, VASP relaxed ten defect structures with PBEsol, and then, with r²SCAN, the best at each charge that the defect held. A relaxation stops, often at its first step in the second functional, once it is predicted to gain under 4 meV more in the first or 8 meV in the second, and that gain is counted. One that runs out of steps may have up to 50 meV left. The size correction (after Kumagai and Oba) uses a static permittivity of 6.2 to 6.3 by axis.", "F₂ and O₂ are taken as no richer than at 1000 K and 1 bar, and all else is at 0 K.", "The remaining notes are on the crystal's structure and ground state.", "The gap in r²SCAN is typically 20 to 30% too narrow, by our tests."], "caution": "Some of these results are doubtful; see the notes after them.", "values": {"host_band_gap_eV": 2.81, "stable_charges": [1, 0, -1], "transition_levels": [{"charges": "+1/0", "above_valence_band_eV": 2.4, "below_conduction_band_eV": 0.41}, {"charges": "0/-1", "above_valence_band_eV": 2.73, "below_conduction_band_eV": 0.08}], "formation_energy_with_fermi_level_at_valence_band_top_eV": {"+1": 0.51, "0": 2.91, "-1": 5.64}, "formation_energy_with_fermi_level_in_mid_gap_eV": 1.92, "growth_for_these_energies": {"favours_the_defect": "most", "chemical_potentials_from_elements_at_0_K_eV": {"F": -4.0, "O": -5.27}, "in_equilibrium_with": ["elemental B", "solid BF₃ from the Materials Project"]}, "unpaired_electrons": {"+1": 0, "0": 1, "-1": 0}, "capture_of_a_carrier": {"charge_before": 0, "captures": "hole", "zero_phonon_line_eV": 2.4, "relaxation_energy_eV": 0.17, "mean_phonon_energy_meV": 76, "huang_rhys_factor": 2.3, "classical_barrier_to_nonradiative_capture_eV": 7.15, "emission_peak_if_radiative_eV": 2.23, "emission_width_at_300_K_eV": 0.29}}, "structure": {"cell": {"a": 5.372, "c": 12.28}, "sites": [["B", "18h", 0.1105, 0.8895, 0.3875], ["B", "18h", 0.1581, 0.8419, 0.1404], ["O", "6c", 0, 0, 0.1218]], "relaxed_in": "r²SCAN", "starting_structure": "a measured one from the Crystallography Open Database"}, "ground_state": {"method": "r²SCAN", "program": "our DFT code", "energy_above_hull_meV_per_atom": 0, "magnetic_order": "none"}, "notes_on_the_results": {"notes": ["Aligned by the mean electrostatic potential, HSE06's valence-band top lies 0.47 eV below r²SCAN's, and its conduction-band bottom 0.22 eV above r²SCAN's, whose gap is 2.12 eV with the supercell's settings. Unless it is said below, a deep level stays put while those edges move, so its depth changes by that edge's shift.", "At a charge of +1, it has 3 B at 1.61 to 1.64 Å, where O had 3 B at 1.49 Å. At a charge of 0, with one unpaired electron, it has 3 B at 1.57 to 1.82 Å, where O had 3 B at 1.49 Å. At a charge of −1, it has 1 B at 1.40 Å, where O had 3 B at 1.49 Å (of which 2 B are now 2.17 Å away), and lies 1.1 Å off the site.", "At a charge of 0 the defect can capture a hole from the valence-band top, which frees 2.40 eV. The atoms then move, by 0.8 amu^½ Å in mass-weighted distance, and give 0.17 eV to phonons, so the emission peaks at 2.23 eV. Of that relaxation, 0.03 eV is the correction for the cell's size, mostly for the ions' polarisation beyond it. The motion and its forces are only those within the cell. By the forces that set off that motion, the phonons' mean energy is 76 meV, and so the Huang–Rhys factor is 2.3. That makes the band 0.27 eV wide at half its height in the cold, and 0.29 eV at 300 K. The two states' parabolas cross 7.2 eV up, which is the classical barrier to capture without light. Any error in HSE06's gap passes into these energies. Stiff modes rule the phonons' mean energy, so the Huang–Rhys factor is a lower bound. In our tests in GaN, this method's emission peaks were 0.15 to 0.9 eV too low.", "At a charge of −1 the extra electrons spread widely from each of the search's usual starting structures that settled in PBEsol, whose conduction band lies too low. So three distorted starting structures were relaxed again at a k-point where that band lies 0.77 eV higher. The lowest structure that kept those electrons localised was relaxed in r²SCAN at the usual k-point, and kept them there too.", "The level (0/−1) lies inside r²SCAN's own conduction band, and would leave the gap if it moved with that edge to HSE06's. The level (0/−1) lies so near the conduction-band bottom that the charge −1 may not be stable. Only the nearest neighbours are listed, so longer bonds may be left out. HSE06 often makes so wide a gap too narrow, by a few tenths of an eV or, in the widest, by over 2 eV, so levels may lie further from one edge or both than is given, and one just inside the true gap may be missed. The edges' error also passes into the formation energies of charged states, and of those with a shallow or localised carrier."]}, "run_times": {"this_property": ["Our DFT code, r²SCAN single point (14 atoms, 108 k-points): 3 s on 4 vCPUs (AMD EPYC 9R45).", "Our DFT code, HSE06 single point with band energies (14 atoms, 108 k-points, bands at 2 k-points): 18 s on 16 vCPUs (AMD EPYC).", "Our DFT code, r²SCAN single point with band energies (14 atoms, 6×6×6 k-mesh, bands at 4 k-points): 3 s on 4 vCPUs (AMD EPYC 9R45).", "Our DFT code, r²SCAN DFPT Γ-point phonons, permittivity and Born charges with their ground state (14 atoms, 175 k-points, further k-points of its own for the field's response): 12 s on 16 vCPUs (AMD EPYC).", "pydefect, finite-size charge corrections, 12 runs: 2 s each on 4 vCPUs (AMD EPYC), summing to 24 s.", "Its runs, timed or not, include those on the perfect crystal, and any on an element, but not those behind its hull of competing phases."]}}